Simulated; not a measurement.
{"material": "amorphous Si₆₅Sc₂₇Ta₈ oxide", "family": "silicate, aluminate and oxynitride glasses", "design": {"Al": 0, "Mg": 0, "Sr": 0, "La": 0, "Y": 0, "Sc": 27, "Ta": 8, "Ti": 0, "nitrogen": 0}, "nominal_atomic_percent": {"Si": 22.38, "Sc": 9.29, "Ta": 2.75, "O": 65.58}, "method": "A learned potential (a NEP fitted to r²SCAN) cooled 16 melts of about 398 atoms from 3896 K at 7 K/ps in LAMMPS. Anions were kept from pairing in the melts, and any percentage of N in the name is of the anions. The densities and neighbours are the potential's, at 300 K, over the 16 that stayed amorphous. The mean coordination counts the anions around a cation, which lie within 2.75 Å of Sc, 2.1 Å of Si and 2.6 Å of Ta. The neighbours are counted in the same way. The rest are means over small cells, which the potential quenched faster. r²SCAN in the DFT code relaxed the atoms without spin, in a cell whose volume the potential had set, and HSE06 was run on the result. A gap lies between a cell's highest filled and lowest empty levels at Γ, so tail and defect states count. The formation energy is from the elements' crystals and O₂ and N₂ molecules, with no correction. The quench is many orders of magnitude faster than any real melt's, and the glass has no hydrogen or pores, so a deposited film may be denser or lighter. This composition may crystallise or unmix when it is really melted.", "check_against_measurements": {"summary": "This method's density was compared with 56 measurements on bulk silicate, aluminate and oxynitride glasses, of which 23 were new after the potential's last refit. It was 4% low on average and 11% low at worst, in the only glass with Ta, and a change between two glasses was off by 3.7% (root mean square). Only one glass had Ti, and every one with nitrogen also had Mg, Sr, Sc, Y or La. The number density is the same quantity over the known mean mass, so it has the same errors. No deposited film was compared, and nor was any gap, formation energy or coordination number.", "properties": {"density": {"bar": "met", "least_change_taken_as_resolved": "8%"}, "number density": {"bar": "met", "least_change_taken_as_resolved": "8%"}}}, "density_g_per_cm3": {"mean": 2.993, "standard_error": 0.012}, "atoms_per_nm3": {"mean": 69.468, "standard_error": 0.268}, "mean_coordination": {"mean": 4.517, "standard_error": 0.009}, "formation_energy_ev_per_atom": {"mean": -3.094, "standard_error": 0.006}, "r2scan_gap_ev": {"mean": 4.29, "standard_error": 0.151}, "hse06_gap_ev": {"mean": 5.541, "standard_error": 0.146}, "each_glass_density_g_per_cm3": [2.898, 3.026, 3.018, 2.935, 3.026, 3.077, 2.972, 2.961, 3.027, 3.052, 3.011, 2.949, 3.024, 2.982, 2.957, 2.976], "neighbours": {"Sc": {"O": {"number": 5.476, "distance_angstrom": 2.148}}, "Si": {"O": {"number": 4.004, "distance_angstrom": 1.629}}, "Ta": {"O": {"number": 5.455, "distance_angstrom": 1.982}}}, "small_cells": {"asked": 6, "relaxed": 6, "with_hse06": 6, "whose_relaxation_ended_early": 0, "with_crystalline_order": 0}, "run_times": ["a learned potential's quench at 7 K/ps in LAMMPS, 4 melts to a run, 4 runs (398 to 401 atoms): 3,084 to 3,155 s each on 4 vCPUs (AMD EPYC).", "a learned potential's quench of 6 small cells in LAMMPS (81 atoms): 180 s on 4 vCPUs (AMD EPYC).", "r²SCAN relaxation, 6 runs (81 to 82 atoms): 29 to 132 s each on 16 vCPUs (AMD EPYC, Intel Xeon).", "r²SCAN single point, 6 runs (81 to 82 atoms): 6 to 22 s each on 16 vCPUs (AMD EPYC, Intel Xeon).", "HSE06 single point, 6 runs (81 to 82 atoms): 16 to 84 s each on 16 vCPUs (AMD EPYC, Intel Xeon)."]}